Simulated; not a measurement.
{"formula": "Cu2GaAlSe4", "space_group": "I-42m", "property": "lattice thermal conductivity", "of": {"temperature_K": 300}, "method": {"name": "the phonons' Boltzmann equation with three-phonon, four-phonon and isotope scattering, and wave-like tunnelling between branches, on forces from r²SCAN", "program": "The DFT code, phono3py 4.13 and FourPhonon 1.3, with our own scripts for the force constants", "known_error": "In our test of r²SCAN near 300 K on 44 crystals that are bonded in three dimensions, it lay typically 13% above single crystals' measured values and 50% above polycrystals', and one in ten was off by a factor of 2."}, "notes": ["Ga and Al are ordered here on sites with like surroundings, over which a real sample may mix them at random. The conductivity is the ordered model's. Scattering by disorder is left out, so the disordered alloy's may be several times lower, above all where it mixes unlike masses.", "The conductivity is a mean over directions, for the perfect lattice as it is at 0 K, whether or not that survives to this temperature.", "The force constants were fitted to the forces in 140 randomly displaced supercells, with Born charges found by perturbation theory with r²SCAN.", "The strongest bonds set the cubic forces' share, which says little of a loosely held atom.", "The carriers' medians are weighted by the heat that each mode carries, and that of the free path needn't be the product of the other two. These medians follow whichever modes still carry the heat, so more scattering can raise them.", "Branches are counted from the lowest at each wavevector.", "The phonons' mesh has 1,210 wavevectors, and a listed mode's share of the heat is that of all its equivalent wavevectors together. The modes nearest Γ also stand for the longer waves that the mesh misses, so their shares, and those of the lowest frequencies, depend on the mesh. The four-phonon rates are sampled at random, so the lifetime and share of a mode that is scattered mostly that way can be far off.", "Tunnelling between branches is in the conductivity, and is left out of the shares of the heat and of the medians.", "The grains' walls are taken to scatter every phonon. The values by axis within one grain have the bulk crystal's tunnelling.", "Wavevectors q are in the reciprocal axes of the conventional cell.", "The remaining notes are on the crystal's structure and ground state.", "r²SCAN puts Cu's and Ag's filled d levels too high, so such a compound's gap is typically 0.6 to 1.1 eV too narrow, and can close."], "structure": {"cell": {"a": 5.542, "c": 11.294}, "sites": [["Cu", "4d", 0, 0.5, 0.25], ["Ga", "2a", 0, 0, 0], ["Al", "2b", 0, 0, 0.5], ["Se", "8i", 0.2481, 0.2481, 0.3728]], "relaxed_in": "r²SCAN", "starting_structure": "a calculated one from the Alexandria database"}, "values": {"conductivity_W_per_m_K": 7.0, "conductivity_by_axis_W_per_m_K": {"a": 7.5, "b": 7.5, "c": 5.9}, "isotopically_pure_conductivity_W_per_m_K": 7.1, "conductivity_in_100_nm_grains_W_per_m_K": 3.1, "conductivity_by_axis_within_one_100_nm_grain_W_per_m_K": {"a": 3.5, "b": 3.5, "c": 2.3}, "frequency_below_which_heat_is_carried_in_100_nm_grains_cm-1": {"50%": 53, "90%": 108}, "percent_of_heat_by_the_lowest_three_branches_in_100_nm_grains": 65, "lattice_thermal_diffusivity_mm2_per_s": 3.9, "isochoric_heat_capacity_MJ_per_m3_K": 1.78, "heat_carriers": {"median_free_path_nm": 150, "median_speed_km_per_s": 2.4, "median_lifetime_ps": 56, "percent_of_heat_capacity_that_carries_half_the_heat": 0.43}, "frequency_below_which_heat_is_carried_cm-1": {"50%": 32, "90%": 81}, "percent_of_heat_by_frequency_cm-1": {"0 to 20": 18, "20 to 40": 45, "40 to 60": 18, "60 to 80": 9, "80 to 100": 5, "100 to 120": 2, "over 120": 4}, "percent_of_heat_by_branch": {"1": 33, "2": 28, "3": 22, "4": 3, "5": 2, "6": 2, "7 to 24": 9}, "modes_that_carry_the_most_heat": [{"branch": 3, "at": "q = (1/11, 0, 0)", "equivalent_wavevectors": 4, "frequency_cm-1": 24, "speed_km_per_s": 4.3, "lifetime_ps": 190, "percent_of_heat": 7.0}, {"branch": 1, "at": "q = (1/11, 0, 0)", "equivalent_wavevectors": 4, "frequency_cm-1": 15, "speed_km_per_s": 2.7, "lifetime_ps": 310, "percent_of_heat": 4.8}, {"branch": 1, "at": "q = (1/11, 0, 1/5)", "equivalent_wavevectors": 8, "frequency_cm-1": 15, "speed_km_per_s": 1.9, "lifetime_ps": 290, "percent_of_heat": 3.8}, {"branch": 2, "at": "q = (1/11, 0, 0)", "equivalent_wavevectors": 4, "frequency_cm-1": 16, "speed_km_per_s": 2.7, "lifetime_ps": 240, "percent_of_heat": 3.7}, {"branch": 3, "at": "q = (1/11, 0, 1/5)", "equivalent_wavevectors": 8, "frequency_cm-1": 38, "speed_km_per_s": 4.5, "lifetime_ps": 47, "percent_of_heat": 3.5}, {"branch": 2, "at": "q = (1/11, 0, 1/5)", "equivalent_wavevectors": 8, "frequency_cm-1": 23, "speed_km_per_s": 2.7, "lifetime_ps": 120, "percent_of_heat": 3.4}, {"branch": 3, "at": "q = (0, 0, 1/5)", "equivalent_wavevectors": 2, "frequency_cm-1": 26, "speed_km_per_s": 4.3, "lifetime_ps": 150, "percent_of_heat": 3.1}, {"branch": 2, "at": "q = (1/11, 1/11, 1/5)", "equivalent_wavevectors": 8, "frequency_cm-1": 21, "speed_km_per_s": 2.1, "lifetime_ps": 190, "percent_of_heat": 2.9}], "heat_capacity_weighted_anharmonic_linewidth_percent_of_frequency": 1.7, "cubic_forces_at_classical_thermal_displacements_percent_of_harmonic": 21, "four_phonon_percent_of_heat_carrying_phonons_scattering": 16, "tunnelling_percent_of_conductivity": 2}, "ground_state": {"method": "r²SCAN", "program": "dft", "energy_above_hull_meV_per_atom": 13, "magnetic_order": "none"}, "notes_on_the_results": {"notes": ["The conductivity would be 19% higher without four-phonon scattering, and 1% lower in the relaxation-time approximation.", "Our own correction for the longest sound waves, which phono3py's mesh samples poorly, gives 17% of the conductivity.", "Tunnelling isn't calculated again for the mean values without four-phonon scattering, with one isotope of each element and in grains, but is held at 0.12 W/(m K).", "By the fitted force constants, the lowest optical mode at Γ is 70 cm⁻¹, moving the atoms mostly perpendicular to c, with 42% of its kinetic energy on Se, 34% on Cu and 20% on Ga; and the lowest mode of the waves that double the cell, at q = (1/2, 1/2, 0), is 48 cm⁻¹, moving the atoms mostly perpendicular to c, with 56% of its kinetic energy on Cu and 44% on Se.", "A separate calculation of its harmonic spectrum, by frozen waves, found no imaginary mode at its own wavevectors.", "The remaining notes are on the crystal's structure and ground state.", "Another structure of this formula, one from the Materials Project in space group I-4, lies 12 meV per atom below the crystal."]}, "run_times": {"this_property": ["Drawing of randomly displaced supercells: 1 s on 4 vCPUs (Intel Xeon).", "r²SCAN single point, 66 runs: from 12 s (40 atoms, 9 k-points) to 39 s (40 atoms, 24 k-points) on 16 vCPUs (AMD EPYC), summing to 20 min.", "r²SCAN single point, 78 runs: from 17 s (24 atoms, 9 k-points) to 63 s (24 atoms, 18 k-points) on 4 vCPUs (AMD EPYC), summing to 49 min.", "r²SCAN DFPT permittivity and Born charges with their ground state (8 atoms, 245 k-points, further k-points of its own for the field's response): 50 s on 16 vCPUs (AMD EPYC).", "phono3py and FourPhonon, phonon Boltzmann transport with three-phonon scattering and randomly sampled four-phonon processes, after a fit of force constants to given forces (8 atoms, 1,210 three-phonon q-points): 2.4 min on 16 vCPUs (Intel Xeon).", "Together these used 9.6 vCPU-hours."]}}